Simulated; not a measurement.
{"formula": "Bi2CoPtO8", "space_group": "Cmmm", "property": "relaxed structure and formation energy", "method": {"name": "r²SCAN+U (U = 2.3 eV on Co)", "program": "dft", "known_error": "On oxides and halides with a U in our tests, it missed measured formation enthalpies by 0.03 eV per atom and volumes by 1% on average. Its competing phases and elements may have used any of our builds. Put on one zero, their energies agreed within 0.13 meV per atom in nine of ten, but about one magnetic run in fifty ended in another state."}, "notes": ["The values with spin–orbit coupling rest on a further run, with no atom moved and the spins started along c. All the others leave it out. In our tests on four compounds of Pb, formation energies lay 0.12 eV per atom below measured enthalpies on average without the coupling, and 0.03 below with it.", "The hull is built from a list of measured and predicted phases of these elements, in the same method. Most of those were relaxed by a learned potential and then loosely by DFT, which in a few left the potential's cell as it was.", "The energies of the metals with a U, and of O₂, F₂ and Cl₂, each have a shift that is fitted to measured formation enthalpies.", "A label such as O1 counts that element's sites, in the structure's order.", "The formation energy is relative to rhombohedral Bi, Co's fitted energy, fcc Pt and O₂'s fitted energy.", "Our list of phases has no other structure of this formula, so none was compared.", "Its two gaps alone don't show whether spin–orbit coupling has inverted the bands.", "r²SCAN+U can choose the wrong magnetic order, or give one to a crystal that really has none."], "caution": "Some of these results are doubtful; see the notes after them.", "structure": {"cell": {"a": 6.598, "b": 6.66, "c": 6.672}, "sites": [["Bi", "4k", 0, 0, 0.247], ["Co", "2b", 0.5, 0, 0], ["Pt", "2c", 0.5, 0, 0.5], ["O", "4i", 0, 0.2026, 0], ["O", "4j", 0, 0.2022, 0.5], ["O", "8o", 0.3169, 0, 0.2579]], "relaxed_in": "r²SCAN+U (U = 2.3 eV on Co)", "before_relaxation": {"source": "a calculated one from the Alexandria database", "space_group": "P2/m", "cell": {"a": 4.75, "b": 6.763, "c": 4.787, "beta": 90.01}, "sites": [["Bi", "2i", 0, 0.2467, 0], ["Co", "1g", 0.5, 0, 0.5], ["Pt", "1h", 0.5, 0.5, 0.5], ["O", "2m", 0.2171, 0, 0.1958], ["O", "2n", 0.2299, 0.5, 0.1801], ["O", "4o", 0.3033, 0.2574, 0.6616]]}}, "values": {"formation_energy_eV_per_atom": -0.984, "energy_above_hull_meV_per_atom": 84, "band_gap_eV": 0.0, "states_at_fermi_level_per_eV_per_atom": 0.04, "unenhanced_sommerfeld_coefficient_mJ_per_K2_per_mol_of_atoms": 0.09, "density_g_per_cm3": 9.06, "volume_Å3_per_atom": 12.21, "magnetic_order": "antiferromagnetic", "kind_of_order_is_decided_in_this_method": true, "net_moment_μB_per_formula_unit": 0.0, "formation_energy_with_spin_orbit_eV_per_atom": -0.916, "band_gap_with_spin_orbit_eV": 0.07, "dimensions_of_bonding": 3, "is_polar": false, "nearest_neighbours_Å": {"Co–O": 1.98, "Pt–O": 1.98, "Bi–O": 2.09}, "neighbours": {"Bi": "6 O (2 at 2.09, 2 at 2.13 and 2 at 2.16 Å) [BiO₆ octahedron, angles 77 to 102°]", "Co": "6 O (2 at 1.98 and 4 at 2.10 Å) [CoO₆ octahedron, angles 70 to 110°]", "Pt": "6 O (2 at 1.98 and 4 at 2.02 Å) [PtO₆ octahedron, angles 74 to 106°]", "O1": "1 Co at 1.98 Å and 2 Bi at 2.13 Å", "O2": "1 Pt at 1.98 Å and 2 Bi at 2.16 Å", "O3": "1 Pt at 2.02 Å, 1 Bi at 2.09 Å and 1 Co at 2.10 Å"}, "shortest_distances_of_other_pairs_Å": {"Bi–Bi": 3.3, "Co–Pt": 3.34, "Bi–Co": 3.69, "Bi–Pt": 3.71}, "lowest_mixture_of_other_formulas": [{"formula": "Bi3Pt3O11", "space_group": "Pn-3", "share_of_atoms": 0.472, "formation_energy_eV_per_atom": -1.087, "structure_is_from": "the Materials Project"}, {"formula": "BiO2", "space_group": "C2/c", "share_of_atoms": 0.25, "formation_energy_eV_per_atom": -1.199, "structure_is_from": "the Materials Project"}, {"formula": "Co3O4", "space_group": "Fd-3m", "share_of_atoms": 0.194, "formation_energy_eV_per_atom": -1.309, "structure_is_from": "the Materials Project"}, {"formula": "O2", "share_of_atoms": 0.083}], "energy_above_that_mixture_meV_per_atom": 84}, "notes_on_the_results": {"notes": ["DFT reaches this structure both by itself and after a learned potential has taken the relaxation's first steps. No distortion of lower symmetry was looked for, except any that an order of spins or orbitals brings, so the crystal may be unstable against one.", "The states at the Fermi level are averaged over about 0.1 eV. Its bands overlap so little that this average may be what gives it most of them, so they and the Sommerfeld coefficient are only rough.", "The crystal's relaxation began in space group P2/m with 12 atoms in the primitive cell, and ended within 0.03 Å of the higher symmetry of space group Cmmm.", "Through its 6 O, Bi shares edges with 2 Bi, and corners with 4 Co and 4 Pt. Through its 6 O, Co shares edges with 2 Pt, and corners with 8 Bi. Through its 6 O, Pt shares edges with 2 Co, and corners with 8 Bi.", "Occupations of the d shells' natural orbitals, out of 1 for each spin, with U = 2.3 eV on Co: Co, majority 1.00, 0.99 × 2, 0.98, 0.94 and minority 0.97 × 2, 0.15, 0.11, 0.05.", "The electrons with a U may settle in several states, and this is the lowest that a search found in this cell.", "Any gap is under 0.05 eV, as the valence and conduction bands touch or nearly do.", "The crystal comes out as a metal with its U, which suits insulators: a U favours moments, and an order of charges or orbitals that would open a gap can be missed."]}, "run_times": {"relaxation_and_ground_state": ["The learned potential PET-OMat, first guess at the structure, which DFT may not use (12 atoms): 11 s on 4 vCPUs (AMD EPYC).", "r²SCAN+U single point, 8 runs: from 18 s (24 atoms, 16 k-points, spin-polarised, light settings) to 21 s (12 atoms, 72 k-points, spin-polarised) on 4 vCPUs (AMD EPYC), summing to 2.6 min.", "r²SCAN+U single point, 14 runs (spin-polarised): from 10 s (12 atoms, 200 k-points, light settings) to 65 s (24 atoms, 324 k-points) on 16 vCPUs (AMD EPYC), summing to 5.4 min.", "r²SCAN+U search for the lowest filling of the orbitals, 3 runs (spin-polarised, light settings): from 19 s (24 atoms, 12 k-points) to 51 s (12 atoms, 3×3×3 k-mesh) on 4 vCPUs (AMD EPYC), summing to 2.0 min.", "r²SCAN+U relaxation, 9 runs: from 17 s (12 atoms, 96 k-points, spin-polarised, 6 steps) to 1.7 min (24 atoms, 128 k-points, spin-polarised, 8 steps) on 16 vCPUs (AMD EPYC), summing to 8.4 min.", "r²SCAN+U single point with band energies, 3 runs (24 atoms, 324 k-points, spin-polarised): from 38 s (bands at 16 k-points) to 77 s (bands at 241 k-points) on 16 vCPUs (AMD EPYC), summing to 2.6 min.", "r²SCAN+U single point with density of states (24 atoms, 72 k-points, 576-point k-mesh for the density of states, spin-polarised): 50 s on 16 vCPUs (AMD EPYC).", "r²SCAN+U+SOC single point with density of states (24 atoms, 72 k-points, 576-point k-mesh for the density of states): 13 min on 16 vCPUs (AMD EPYC).", "r²SCAN+U+SOC single point with band energies, 2 runs (24 atoms, 72 k-points): 55 s (bands at 13 k-points) and 66 s (with a search for the band edges over many further k-points) on 16 vCPUs (AMD EPYC).", "Together these used 8.8 vCPU-hours."]}}